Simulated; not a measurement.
{"formula": "Bi3SbO7", "space_group": "C222_1", "property": "band gap", "method": {"name": "HSE06, without phonons or spin–orbit coupling, but for the values that name the coupling", "program": "dft", "known_error": "In our tests on 56 compounds of Tl, Pb or Bi, HSE06 without spin–orbit coupling missed the measured gap by 0.5 eV on average, and was usually too wide."}, "notes": ["HSE06's band edges were sought on its k-mesh, at points where the ground state's bands lie at or near their edges, and where its own levels pointed to a narrower gap. So a place that symmetry doesn't fix is usually taken from those bands, and is only rough.", "The change that spin–orbit coupling makes to the gap is from HSE06 made self-consistent with it.", "In our tests on 16 gaps under 4 eV, HSE06 with the coupling was 0.2 eV narrower than measured on average, and it can be 1 eV narrower in an ionic crystal.", "Coordinates of k are in the reciprocal axes of the conventional cell."], "caution": "The crystal's structure or ground state is in some doubt; see the notes after the results.", "values": {"band_gap_eV": 3.09, "gap_type": "indirect", "valence_top_at": "near k = (0, 0.22, 0)", "conduction_bottom_at": "zone-boundary point k = (0, 1, 0)", "least_direct_gap_eV": 3.43, "least_direct_gap_at": "near k = (0, 0.78, 0)", "band_gap_with_spin_orbit_eV": 2.73, "least_direct_gap_with_spin_orbit_eV": 2.85}, "measured": ["Measured on Bi3SbO7 (P-1): band gap 2.71 eV (powder, UV-vis diffuse reflectance)."], "structure": {"cell": {"a": 7.796, "b": 10.951, "c": 7.624}, "sites": [["Bi", "4a", 0.0374, 0, 0], ["Bi", "8c", 0.2387, 0.2566, 0.755], ["Sb", "4a", 0.5005, 0, 0], ["O", "4b", 0, 0.1321, 0.25], ["O", "4b", 0, 0.5565, 0.25], ["O", "4b", 0, 0.8639, 0.25], ["O", "8c", 0.1698, 0.371, 0.0418], ["O", "8c", 0.199, 0.3847, 0.4636]], "relaxed_in": "r²SCAN", "starting_structure": "a calculated one from the Alexandria database"}, "ground_state": {"method": "r²SCAN", "program": "dft", "energy_above_hull_meV_per_atom": 34, "band_gap_eV": 2.4, "band_gap_with_spin_orbit_eV": 2.07, "magnetic_order": "none"}, "notes_on_the_results": {"notes": ["The remaining notes are on the crystal's structure and ground state.", "The crystal lies 34 meV per atom above another structure of this formula, a measured one (COD 9009778) in space group P-1."]}, "run_times": {"this_property": ["HSE06 single point with band energies, 3 runs (22 atoms): from 26 s (45 k-points, bands at 9 k-points) to 33 s (3×3×3 k-mesh, bands at 5 k-points) on 16 vCPUs (AMD EPYC), summing to 89 s.", "HSE06+SOC single point with band energies (22 atoms, 3×3×3 k-mesh, bands at 5 k-points): 2.8 min on 32 vCPUs (AMD EPYC).", "Together these used 1.9 vCPU-hours."]}}